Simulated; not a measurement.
{"formula": "BaAl2Cl8", "space_group": "P2/c", "property": "refractive index and optical absorption", "method": {"name": "r²SCAN+rVV10 by independent particles, moved to HSE06's gap, without excitons, local fields, phonons or spin–orbit coupling", "program": "dft", "known_error": "In our tests on 54 crystals with direct gaps over 1.2 eV, it missed the refractive index measured below the gap by 3% on average, while Abbe numbers were about a quarter too high, and absorption near the edge was often only half the measured."}, "notes": ["Local fields would lower the index and the absorption most for light polarised perpendicular to its layers. In our tests on four layered semiconductors, that index less the one within the layers was 0.2 to 0.6 too high, so a large birefringence may be half the real one, and a small one many times too small or of the wrong sign.", "The onsets rest on HSE06's gap, which is too narrow in such halides, and leave out excitons, which lower a real edge and so take back part of that error. In our tests on five, that gap lay from 1.5 eV under the measured edge of absorption to 0.3 above it.", "The remaining notes are on the crystal's structure and ground state.", "The gap of a halide in r²SCAN+rVV10 is typically 25 to 35% too narrow, by our tests."], "caution": "The crystal's structure or ground state is in some doubt; see the notes after the results.", "values": {"refractive_index_at_long_wavelengths": 1.64, "electronic_permittivity": 2.69, "refractive_index_at_589_nm": 1.66, "birefringence_at_long_wavelengths": 0.004, "birefringence_at_589_nm": 0.005, "abbe_number": 50, "onset_of_direct_absorption_at_1_per_μm_eV": 7.26, "onset_above_band_gap_eV": 0.32, "onset_of_direct_absorption_at_10_per_μm_eV": 7.54, "direct_absorption_at_589_nm_per_μm": 0, "efficiency_of_an_ideal_solar_cell_0.5_μm_thick_by_direct_absorption_percent": 0.0}, "structure": {"cell": {"a": 7.541, "b": 7.114, "c": 12.41, "beta": 102.79}, "sites": [["Ba", "2e", 0, 0.1405, 0.25], ["Al", "4g", 0.2114, 0.2807, 0.947], ["Cl", "4g", 0.0728, 0.208, 0.602], ["Cl", "4g", 0.2602, 0.4441, 0.3897], ["Cl", "4g", 0.2929, 0.28, 0.1239], ["Cl", "4g", 0.3554, 0.0749, 0.8734]], "relaxed_in": "r²SCAN+rVV10", "starting_structure": "a calculated one from the Materials Project"}, "ground_state": {"method": "r²SCAN+rVV10", "program": "dft", "energy_above_hull_meV_per_atom": 0, "magnetic_order": "none"}, "notes_on_the_results": {"notes": ["Every transition is moved up by 0.76 eV, which makes the least direct gap 7.00 eV, as in HSE06. The band gap in HSE06 is 6.94 eV, and without phonons nothing is absorbed between the two.", "The transition across r²SCAN+rVV10's least direct gap, at Γ, is forbidden or nearly so: its Kane energy 2|p|²/m is under 0.01 eV. The first transition at that point whose mean Kane energy is 1 eV or more lies 0.34 eV higher.", "Some polarisation reaches 1 per μm at 7.22 eV, and at 7.31 eV all of them do, a spread of 0.09 eV. The first polarisation lies at 45° from c and the last at 3° from a, 61° apart.", "Up to 14 eV, the mean ε₂, smoothed, has peaks of 4.4 at 9.4 eV and 4.1 at 10.5 eV.", "The remaining notes are on the crystal's structure and ground state.", "Learned potentials relaxed some other structures of this formula and put them higher, and DFT didn't calculate them, so one may still be lower."]}, "run_times": {"this_property": ["HSE06 single point with band energies (22 atoms, 12 k-points, bands at 6 k-points): 22 s on 32 vCPUs (AMD EPYC).", "r²SCAN+rVV10 single point with independent-particle optics, 2 runs (22 atoms, 24 k-points): 16 s (1 k-point for the optics, 81 empty bands) and 3.0 min (134 empty bands) on 16 vCPUs (AMD EPYC).", "Together these used 64 vCPU-minutes."]}}